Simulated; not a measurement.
{"formula": "Ti2Te", "space_group": "C2/m", "property": "vacancy", "of": {"defect": "Te vacancy", "site": ["Te", "4i", 0.4257, 0, 0.8036], "charge": 0}, "method": {"name": "r²SCAN supercell, relaxed in a fixed cell", "program": "dft", "known_error": "In 25 pure metals the vacancy's energy was 0.3 eV from the measured one on average and up to 1.1 eV off; no alloy or metallic compound was checked, and of magnetic compounds only two oxides, whose O vacancies were 0.3 and 0.9 eV too high."}, "notes": ["It is in an antiferromagnetic supercell of 72 atoms that repeats every 9.4 Å.", "In the compound the chemical potential of Te is at most its element's, and wherever it is lower, the vacancy costs less by as much.", "An element's sites are numbered in the order in which the structure lists them.", "The values leave out spin–orbit coupling.", "The remaining notes are on the crystal's structure and ground state.", "r²SCAN can give a metal moments that are too large, or that the real one lacks, and can choose the wrong order."], "caution": "The crystal's structure or ground state is in some doubt; see the notes after the results.", "values": {"formation_energy_with_its_atom_put_in_its_element_eV": 3.29, "the_same_with_no_atom_moved_eV": 3.43, "element_as": "trigonal Te (space group P3_121)", "change_of_net_moment_muB": 1.5}, "structure": {"cell": {"a": 14.3, "b": 3.676, "c": 9.449, "beta": 91.25}, "sites": [["Ti", "4i", 0.082, 0, 0.4198], ["Ti", "4i", 0.2106, 0, 0.1309], ["Ti", "4i", 0.262, 0, 0.6058], ["Ti", "4i", 0.4053, 0, 0.3632], ["Te", "4i", 0.1469, 0, 0.8537], ["Te", "4i", 0.4257, 0, 0.8036]], "relaxed_in": "r²SCAN", "starting_structure": "a calculated one from the Open Quantum Materials Database"}, "ground_state": {"method": "r²SCAN", "program": "dft", "energy_above_hull_meV_per_atom": 33, "magnetic_order": "antiferromagnetic"}, "notes_on_the_results": {"notes": ["Of the sites that DFT relaxed, the cheapest is Te2.", "Relaxing moves the nearest atoms: 6 Ti by between 0.09 Å inwards and 0.03 Å outwards.", "A learned potential (PET-OMat) gave DFT its first guesses, and found no other low minimum by pushing the atoms around this vacancy. Also relaxed: Te1, 0.25 eV higher (its largest move is Ti's 0.15 Å). That comparison is only on the relaxation's coarser k-points.", "The remaining notes are on the crystal's structure and ground state.", "Only estimates put some other structures of this formula higher, so one may still be lower. They rest partly on a stored DFT result in the DFT code's r²SCAN+D4, shifted by a fit to the scale of the DFT code's r²SCAN, and partly on a structure that a learned potential relaxed, and DFT didn't."]}, "run_times": {"this_property": ["The learned potential PET-OMat, relaxations of a supercell with a vacancy (71 atoms, 2 defect positions): 38 s on 16 vCPUs (AMD EPYC).", "r²SCAN relaxation in a fixed cell, 3 runs (12 k-points, spin-polarised): from 4.3 min (72 atoms, 5 steps) to 6.9 min (71 atoms, 5 steps) on 16 vCPUs (Intel Xeon), summing to 18 min.", "r²SCAN single point, 5 runs (spin-polarised): from 28 s (24 atoms, 36 k-points) to 15 min (71 atoms, 96 k-points) on 16 vCPUs (Intel Xeon), summing to 25 min.", "Together these used 12 vCPU-hours.", "Its runs, timed or not, include those on the perfect crystal, but not any shared ones behind its element's energy."]}}